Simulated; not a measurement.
{"formula": "Nb5W2", "space_group": "I4/mmm", "property": "orbital make-up of the electronic states", "method": {"name": "r²SCAN, with Löwdin's projections of the states", "program": "our DFT code", "known_error": "In our tests on 61 crystals, our DFT code and VASP agreed within 0.05 eV on a centre and 1 point on a share nine times in ten, but another choice of orbitals often changes a share by 10 to 60% of itself, and typically moves a centre by 0.1 eV, or by 0.3 for an early metal's d and 0.7 for a metal's p."}, "notes": ["Our DFT code projects the states on free atoms' orbitals, made orthogonal by Löwdin's method, and our own script averages over energy, so counts and shares are approximate.", "A shell's centre is the mean energy of the middle 80% of its filled states, over all its element's atoms, and its marks are the means around their 10% and 90% points. Its count includes its share of the bonds, so a formally empty shell has one too.", "Energies are from the Fermi level, and states are counted down to −17 eV. A shell may have gaps between its marks, so its centre is a mean and needn't be a level. Weight in a distant band can pull a mark far out, and the centre too.", "Densities of states are of both spins, and are converged to about 5%, except beside narrow peaks and in dips. Those at the Fermi level are averaged over about 0.1 eV, so beside a steep edge they take in its tail.", "The rest of the states lies in shells that aren't named, such as most elements' outer s, or in no orbital, as between the atoms. Most metals' empty p shells aren't projected on, so their neighbours' counts and shares take in part of that weight.", "These states are calculated without spin–orbit coupling, which would split W 5d."], "structure": {"cell": {"a": 3.246, "c": 22.97}, "sites": [["Nb", "2a", 0, 0, 0], ["Nb", "4e", 0, 0, 0.1459], ["Nb", "4e", 0, 0, 0.4272], ["W", "4e", 0, 0, 0.2833]], "relaxed_in": "r²SCAN", "starting_structure": "a calculated one from the Alexandria database"}, "values": {"filled_shells": {"Nb 4d": {"electrons_per_atom": 4.3, "centre_eV": -1.76, "lower_mark_eV": -3.5, "upper_mark_eV": -0.4}, "W 5d": {"electrons_per_atom": 4.9, "centre_eV": -2.31, "lower_mark_eV": -4.3, "upper_mark_eV": -0.6}}, "states_at_the_fermi_level_per_eV_per_atom": 0.97, "mean_states_per_eV_per_atom_in_ranges_from_the_fermi_level": {"−1.5 to 0 eV": 1.33, "−0.3 to 0 eV": 1.11, "0 to 0.3 eV": 0.82, "0 to 1.5 eV": 0.52}, "shares_at_the_fermi_level_percent": {"Nb 4d": 71, "W 5d": 14, "the rest": 15}, "states_at_the_fermi_level_per_eV_per_atom_of_its_element": {"Nb 4d": 0.97, "W 5d": 0.47}}, "ground_state": {"method": "r²SCAN", "program": "our DFT code", "energy_above_hull_meV_per_atom": 19, "magnetic_order": "none"}, "notes_on_the_results": {"notes": ["Within 1.5 eV of the Fermi level the density of states, per eV and atom and averaged over about 0.1 eV, is highest (1.64) at −0.50 eV. It stays above half of that from −2.43 to +0.18 eV. Within 1.5 eV of the Fermi level it is lowest (0.39) at +1.05 eV."]}, "run_times": {"this_property": ["Our DFT code, r²SCAN single point with density of states (7 atoms, 11×11×11 k-mesh, 20×20×20 k-mesh for the density of states): 26 s on 16 vCPUs (AMD EPYC)."]}}